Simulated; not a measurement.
{"formula": "WSe2", "space_group": "P6_3/mmc", "property": "point defect", "of": {"defect": "Al on W's site"}, "method": {"name": "HSE06 supercell at one k-point, with the atoms relaxed from where r²SCAN+rVV10 left them after a search in PBEsol, and corrected for its size, with r²SCAN+rVV10's changes of energy in a larger supercell of 114 atoms", "program": "VASP 6.6.1, with our DFT code for the band gap and the permittivities, and pydefect 0.10.1 for the correction", "known_error": "This sort of defect wasn't checked systematically, but donors' levels deeper than 0.1 eV were 0.3 eV from measured ones on average, and anion vacancies' 0.5 eV; those tests had no larger supercell and no relaxation in the hybrid. This method failed a later check on impurities of many sorts, though it would have passed without the cases in Ge. It missed 11 of 52 measured levels, and we allowed at most a fifth. With each missed one put at a band edge, it was off by 17% of the gap on average, and a guess of mid-gap by 24%. That leaves out 54 more, which it hadn't settled or hadn't been run for. Of the 33 in hosts other than Ge it missed 2, and was off by 9%, against that guess's 24%."}, "notes": ["Charges from +1 to −1 were calculated, in a supercell of 54 atoms whose images lie 9.9 Å apart. There, at one mean-value k-point, away from Γ, VASP relaxed eleven defect structures with PBEsol, and then, with r²SCAN+rVV10, the best at each charge that the defect held. A relaxation stops, often at its first step in the second functional, once it is predicted to gain under 4 meV more in the first or 8 meV in the second, and that gain is counted. One that runs out of steps may have up to 50 meV left. The size correction (after Kumagai and Oba) uses a static permittivity of 6.4 to 14.6 by axis.", "No charge more negative than −1 was calculated, though it may reach one, so a level may be missing. This Al has three valence electrons fewer than the W that it replaces, so the defect could take electrons as far as a charge of −3, and may well have further acceptor levels. Each charge's spin was chosen at a k-point that splits degenerate levels, and in PBEsol unless another came close there, so a higher one may be the true one. Only the nearest neighbours are listed, so longer bonds may be left out.", "The remaining notes are on the crystal's structure and ground state.", "The gap in r²SCAN+rVV10 is typically 20 to 30% too narrow, by our tests."], "caution": "Some of these results are doubtful; see the notes after them.", "values": {"host_band_gap_eV": 1.52, "stable_charges": [0, -1], "further_charges_may_be_stable": true, "transition_levels": [{"charges": "0/-1", "above_valence_band_eV": 0.56, "below_conduction_band_eV": 0.96}], "capture_of_a_carrier": {"charge_before": 0, "captures": "electron", "zero_phonon_line_eV": 0.96, "relaxation_energy_eV": 0.06, "mean_phonon_energy_meV": null, "huang_rhys_factor": null, "classical_barrier_to_nonradiative_capture_eV": null, "emission_peak_if_radiative_eV": 0.89, "emission_width_at_300_K_eV": 0.13}}, "structure": {"cell": {"a": 3.3, "c": 13.149}, "sites": [["W", "2c", "1/3", "2/3", 0.25], ["Se", "4f", "1/3", "2/3", 0.6233]], "relaxed_in": "r²SCAN+rVV10", "starting_structure": "a measured one from the Crystallography Open Database"}, "ground_state": {"method": "r²SCAN+rVV10", "program": "our DFT code", "energy_above_hull_meV_per_atom": 0, "magnetic_order": "none"}, "notes_on_the_results": {"notes": ["VASP then relaxed the perfect cell and three of the defect's structures in HSE06, on the same lattice but without dispersion forces. The perfect cell's atoms moved by up to 0.02 Å, which gained 0.13 eV, and the defect's structures were given the same moves beforehand. The valence-band top is the perfect cell's highest level, moved by r²SCAN's step from its k-point to the true top. The gap of 1.52 eV is HSE06's by our DFT code on r²SCAN's structure, plus the 0.02 eV by which relaxing widened it at the cell's k-point. These values leave out spin–orbit coupling, which narrows the ground state's gap by 0.08 eV.", "With r²SCAN+rVV10, VASP also relaxed the states that are stable or nearly so in a larger supercell, of 114 atoms whose images lie 14.4 Å apart, and corrected them likewise. That changed their energies by +0.23 eV at +1, +0.06 eV at 0 and +0.08 eV at −1. HSE06 wasn't run in that cell, and its energies at those charges are given the same changes.", "As the Fermi level rises through the gap, the defect's charge goes from 0 to −1. (0/−1) lies 0.56 eV above the valence-band top and 0.96 eV below the conduction-band bottom. No positive state was found to be stable in the gap (though the crossing (+1/0) lies only 0.27 eV inside the valence band).", "Counting from the valence-band top, the study from r²SCAN+rVV10's energies, in HSE06's gap of 1.50 eV on r²SCAN's structure, has (0/−1) at 0.54 eV.", "At a charge of −1, with two unpaired electrons and 79% of the atoms' spin on five W, it has 6 Se at 2.52 Å, where W had 6 Se at 2.52 Å. At a charge of 0, with one unpaired electron and 64% of the atoms' spin on three W, it has 6 Se at 2.52 to 2.55 Å, where W had 6 Se at 2.52 Å.", "The defect's own relaxation in HSE06 gained 0.02 eV at +1, 0.00 eV at 0 and 0.00 eV at −1.", "At a charge of 0 the defect can capture an electron from the conduction-band bottom, which frees 0.96 eV. The atoms then move, by 1.4 amu^½ Å in mass-weighted distance, and give 0.06 eV to phonons, so the emission peaks at 0.89 eV. They relax too little within the cell for the phonons' energy to be told from noise, but by a classical estimate the band is 0.13 eV wide at half its height at 300 K. As it came, that energy is 19 meV, for a Huang–Rhys factor of 3.4, which is only for information. The two states' parabolas cross 3.2 eV up, which is the classical barrier to capture without light. Any error in HSE06's gap passes into these energies. With so little relaxation the barrier can't be told from noise either. In our one test, HSE06 put the emission of C in GaN 0.6 eV too low.", "In r²SCAN another spin lay about as low at a charge of −1. The hybrid wasn't run with that spin, so such a charge may be more stable than it seems here.", "The functionals r²SCAN+rVV10, HSE06 and DD-RSH-CAM agree that this defect can turn negative (an acceptor level), and that it is stable at a charge of 0 and −1. A level counts here however deep it is, and needn't dope the crystal. Further charges may be stable in each. The one level that can be compared is (0/−1): r²SCAN+rVV10, HSE06 and DD-RSH-CAM put it 36%, 37% and 37% of the way up their gaps, and differ by 1% of the gap. These results aren't independent: each hybrid starts from r²SCAN+rVV10's structures and spins and tries no other charge, and r²SCAN+rVV10 takes HSE06's band edges.", "Across a series of dopants on W's site in this crystal, r²SCAN+rVV10, HSE06 and DD-RSH-CAM mostly agree on the trend of the levels that all three give as values. Among 15 dopants, 109 pairs of those levels have the same charges and lie at least 5% of the gap apart in some functional, and all three put 108 of these pairs in the same order. That leaves out any level that one of them doesn't settle, on which they may agree less. On whether a dopant can turn positive, negative, both or neither anywhere in the gap, they agree for 13 of the 15 whose stable charges all three give."]}, "run_times": {"this_property": ["Our DFT code, r²SCAN single point, 2 runs (6 atoms): 4 s (363 k-points) and 6 s (98 k-points) on 4 vCPUs.", "Our DFT code, r²SCAN single point with band energies, 3 runs (6 atoms): from 4 s (98 k-points, bands at 27 k-points) to 15 s (243 k-points, bands at 4 k-points) on 4 vCPUs, summing to 28 s.", "Our DFT code, HSE06 single point with band energies (6 atoms, 128 k-points, bands at 3 k-points): 21 s on 16 vCPUs (AMD EPYC).", "Our DFT code, r²SCAN DFPT Γ-point phonons, permittivity and Born charges with their ground state (6 atoms, 128 k-points, further k-points of its own for the field's response): 44 s on 4 vCPUs (AMD EPYC 9R45).", "pydefect, finite-size charge corrections, 18 runs: 2 to 3 s each on 4 vCPUs (AMD EPYC), summing to 45 s.", "Its runs, timed or not, include those on the perfect crystal, and the semilocal search for the defect's structures."]}}